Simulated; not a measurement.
{"film": "amorphous HfSiO₄", "guest": "Au", "method": "Plane-wave PAW DFT in our DFT code, at Γ, in fixed periodic cells with one added atom of the guest. Many starts were proposed by a learned potential, and r²SCAN found every structure here, with a cutoff of 330 eV, coarse grids and a held total spin. Energies are single points at those structures, with a free spin and the program's search for lower electronic states, in r²SCAN, r²SCAN+rVV10 and PBEsol at 570 eV, and in HSE06 and DD-PBE0 at 510 eV. (The cutoffs are smooth, and the program's warnings quote their upper ends, 10% higher.) Another method may prefer another site, spin or path than r²SCAN's. DD-PBE0 is PBE0 with 1/ε∞ of exact exchange, here 0.33. A full shell with a wide gap was tested for a magnetic state only in r²SCAN. There is no spin–orbit coupling, and no thermal or zero-point term. A cell's highest filled and lowest empty Kohn–Sham levels are given where they lie at the guest, shifted for its images, which can put them outside the gap.", "cells": "The film is modelled by 6 periodic cells, with no surface, which were chosen from 8 for a low energy, a wide gap and few dangling bonds. First the learned potential PET-MAD-S 1.6 quenched them from the melt at a median rate of about 70 K/ps, with springs to keep hot anions from pairing. r²SCAN, in an earlier build of our DFT code, then aged each by keeping whichever of over 100 local disturbances lowered it, and r²SCAN+rVV10 relaxed it to zero stress. This record uses 3 of them.", "check_against_measurements": "We found no measured energy of solution or charge level to check these against. Ten ions' bonds in silica, two silicate glasses and As₂Se₃ were a mean of 3.7% from those in X-ray absorption, and mostly too long, which missed our mark of 3%. The measured ions have compensating charges nearby, which these lack, and six are in a glass of another composition.", "known_errors": "Cells scatter by a median 0.14 eV, and in 10 trials another seed's first search moved the stablest energy by a mean of 0.15 eV (each about 6% of a typical one), and at worst by 0.65 eV. In cells four times as large, 9 energies at charge +1 moved by a mean of 0.02 eV (about 1%), 16 at +2 by 0.10 eV (2%), and 10 at higher charges by 0.25 eV (5%), and at worst by 0.53 eV. About a tenth of charged sites have a potential that is centred away from the guest, and can be further off. VASP's r²SCAN, at the same structures, differed from 21 energies of solution by a mean of 0.04 eV (1.5%). A search twice as hard found a site over 0.1 eV lower for 16 of 81 charges, and ended that much higher for 3. Real films have rarer and deeper sites, and other defects, than a few small cells do, and their density may differ.", "film_alone": {"atoms_in_a_cell": {"Hf": 18, "O": 72, "Si": 18}, "density_g_per_cm3": 5.52, "r²SCAN_permittivity_at_Γ_as_a_median_of_three_cells": {"static": 8.7, "optical": 3.03}, "gap_at_Γ_eV": {"r²SCAN": 4.81, "r²SCAN+rVV10": 4.77, "PBEsol": 4.25, "HSE06": 5.96, "DD-PBE0": 7.52}}, "definitions": "An energy of solution is that of moving one atom from its own crystal (fcc Au, relaxed in each semilocal method on a dense mesh), or from the vacuum, to the lowest site found in a cell. Any electrons go to or from the middle of that method's gap. A real contact sets another Fermi level, and each eV higher adds the charge × 1 eV, so a negative energy needn't mean that the metal dissolves. A charge is the whole cell's, and needn't be the guest's oxidation state. Its images are corrected by Kumagai and Oba's scheme. Charges from −1 to +3 were tried. A learned potential relaxed over 100 starts in a cell, in its voids and its bonds, and at each charge r²SCAN relaxed the lowest few and some others. In cell 1 r²SCAN also started from low sites found there for Hf, Rh and Ti. In cell 2 r²SCAN also started from low sites found there for Sb, Nb and Ge. In cell 3 r²SCAN also started from low sites found there for Sb, Mn and Ge. The guest replaces no atom, so a slow reaction with the film could end lower. A charge has values only if r²SCAN leaves no loose electron, hole or spin in the film in at least half of the cells, though the film's own bonds may take up or give a pair of electrons. A level under 0 or over the gap lies in a band. Two of the film's atoms count as bonded up to 0.33 Å over their covalent radii's sum, unless both are Si, Ge, B or P and they share two or more N, O or C neighbours. A bond is listed as broken or made only if their distance also changes by over 0.5 Å, and a metal's contacts with metals, Si or Ge aren't listed.", "stablest_charge_at_mid-gap": {"r²SCAN": "+1", "r²SCAN+rVV10": "+1", "PBEsol": "+1", "HSE06": "+1", "DD-PBE0": "+1"}, "its_mean_energy_of_solution_eV": {"from_its_crystal": {"r²SCAN": 1.67, "r²SCAN+rVV10": 1.59, "PBEsol": 1.85}, "from_the_free_atom": {"r²SCAN": -1.75, "r²SCAN+rVV10": -2.23, "PBEsol": -1.88, "HSE06": -1.35, "DD-PBE0": -1.49}}, "references'_moments_μB": {"the_free_atom": 1.0}, "mean_charge_levels_over_the_valence_edge_eV": {"r²SCAN": {"+3/+2": 0.21, "+2/+1": 0.42, "+1/−1": 2.61}, "r²SCAN+rVV10": {"+3/+2": 0.25, "+2/+1": 0.39, "+1/−1": 2.6}, "PBEsol": {"+3/+1": 0.23, "+1/−1": 2.36}, "HSE06": {"+3/+2": 0.86, "+2/+1": 1.18, "+1/−1": 3.53}, "DD-PBE0": {"+3/+2": 1.62, "+2/+1": 2.04, "+1/−1": 4.48}}, "methods_agree_on": {"the_stablest_charge": true, "the_sign_from_its_crystal": true, "the_sign_from_the_free_atom": true}, "by_charge": {"−1": {"mean_from_its_crystal_eV": {"r²SCAN": 2.09, "r²SCAN+rVV10": 2.01, "PBEsol": 2.33}, "mean_from_the_free_atom_eV": {"r²SCAN": -1.34, "r²SCAN+rVV10": -1.81, "PBEsol": -1.4, "HSE06": -0.25, "DD-PBE0": -0.06}, "r²SCAN_lowest_sites": {"cell 1": {"from_its_crystal_eV": 2.16, "charge_correction_in_that_eV": 0.09, "film's_bonds_changed": {"broken": {"Hf–O": 2, "Si–O": 1}, "made": {"Hf–O": 4}}, "neighbours_Å": "O 2.54, Hf 2.72, Hf 2.78, Hf 3.17", "guest's_Bader_charge_e": -0.54, "cell's_moment_μB": 0, "highest_filled_level": {"over_the_film's_valence_edge_eV": 1.62, "share_on_the_guest": 0.41}, "atoms_within_3.6_Å_of_the_guest_xyz": "O 0.46 0.87 2.35; Hf 0.58 -1.17 -2.38; Hf -2.10 -1.71 0.63; O 1.59 0.79 -2.18; O -1.22 -1.24 2.35; O -1.59 -1.42 -2.04; O -1.02 1.29 -2.53; Hf 2.37 0.94 1.66; O 3.09 -0.58 0.24; O 2.14 2.32 0.26; Hf -2.54 0.35 -1.86; O 1.39 -2.68 1.04; O -3.19 -0.11 -0.02; Si -0.76 0.11 3.12; Si 0.49 1.88 -2.65; O -1.01 -3.32 0.07; O -2.40 2.39 1.08"}, "cell 2": {"from_its_crystal_eV": 2.09, "charge_correction_in_that_eV": 0.1, "film's_bonds_changed": {"broken": {"Hf–O": 4, "Si–O": 1}, "made": {"Hf–O": 3, "Si–O": 1}}, "neighbours_Å": "Hf 2.65, Hf 3.02", "guest's_Bader_charge_e": -0.56, "cell's_moment_μB": 0, "highest_filled_level": {"over_the_film's_valence_edge_eV": 1.26, "share_on_the_guest": 0.63}, "atoms_within_3.6_Å_of_the_guest_xyz": "Hf -2.54 -0.35 -0.63; Hf -1.70 1.01 2.28; O 2.04 -2.21 0.46; O -3.04 0.72 0.86; O -0.61 2.66 2.03; O -2.55 -2.26 -0.06; O -1.82 -1.03 2.73; O 2.71 0.25 -2.11; O -1.98 -0.68 -2.77; O 0.08 0.51 3.47; O 0.60 -0.71 -3.47"}, "cell 3": {"from_its_crystal_eV": 2.01, "charge_correction_in_that_eV": 0.19, "film's_bonds_changed": "none", "neighbours_Å": "Hf 2.79, Hf 2.95, Hf 3.24", "guest's_Bader_charge_e": -0.54, "cell's_moment_μB": 0, "highest_filled_level": {"over_the_film's_valence_edge_eV": 2.11, "share_on_the_guest": 0.56}, "lowest_empty_level": {"over_the_film's_valence_edge_eV": 5.28, "share_on_the_guest": 0.18}, "atoms_within_3.6_Å_of_the_guest_xyz": "Hf -2.40 -1.41 0.15; O 2.41 0.23 -1.58; Hf 1.17 1.75 -2.06; O -1.47 -2.02 -1.62; O 0.83 -1.82 2.36; O 0.29 3.06 -0.85; O -0.35 1.52 2.79; O -1.79 -1.23 2.38; Hf -1.94 -0.13 -2.59; O -3.10 -0.04 -1.01; O -1.98 2.58 0.38; O 2.31 1.87 1.45; O -0.68 1.48 -2.91; Si -0.66 -2.40 2.50; Si 3.33 -0.88 -0.81"}}}, "0": {"mean_from_its_crystal_eV": {"r²SCAN": 2.46, "r²SCAN+rVV10": 2.4, "PBEsol": 2.76}, "mean_from_the_free_atom_eV": {"r²SCAN": -0.97, "r²SCAN+rVV10": -1.42, "PBEsol": -0.97, "HSE06": -0.25, "DD-PBE0": -0.22}, "r²SCAN_lowest_sites": {"cell 1": {"from_its_crystal_eV": 2.64, "film's_bonds_changed": {"broken": {"Si–O": 1}}, "neighbours_Å": "Si 2.33, O 2.42, O 2.60", "guest's_Bader_charge_e": 0.01, "cell's_moment_μB": 1.0, "guest's_Hirshfeld_moment_μB": 0.54, "highest_filled_level": {"over_the_film's_valence_edge_eV": 0.94, "share_on_the_guest": 0.49}, "lowest_empty_level": {"over_the_film's_valence_edge_eV": 1.86, "share_on_the_guest": 0.54}, "atoms_within_3.6_Å_of_the_guest_xyz": "Si -0.36 1.82 1.41; O 0.66 -0.55 -2.26; O -1.16 -1.04 2.08; O -1.21 1.27 -2.29; O -0.49 2.92 0.25; O 1.02 1.91 2.23; O -1.97 -2.44 -0.06; Si -0.59 0.04 -3.12; O 2.64 -1.70 -1.26; O -1.63 1.79 2.39; Si -2.01 -2.39 1.58"}, "cell 2": {"from_its_crystal_eV": 2.56, "film's_bonds_changed": "none", "neighbours_Å": "O 2.28, Hf 2.99", "guest's_Bader_charge_e": -0.02, "cell's_moment_μB": 1.0, "guest's_Hirshfeld_moment_μB": 0.59, "highest_filled_level": {"over_the_film's_valence_edge_eV": 1.87, "share_on_the_guest": 0.57}, "lowest_empty_level": {"over_the_film's_valence_edge_eV": 3.02, "share_on_the_guest": 0.58}, "atoms_within_3.6_Å_of_the_guest_xyz": "O -1.14 0.88 -1.77; O 1.94 -2.18 0.07; Hf -1.88 1.15 2.03; Hf -2.94 0.05 -1.14; O 2.20 0.24 -2.36; O -0.08 0.58 3.21; O -2.00 -0.91 2.43; O -3.12 0.98 0.52; O -2.71 -1.89 -0.39; O -0.75 2.76 1.74; O 3.41 -0.04 0.02; Si 3.21 0.89 -1.30; O -0.27 -3.36 1.20; Si -1.18 0.55 -3.34"}, "cell 3": {"from_its_crystal_eV": 2.17, "film's_bonds_changed": "none", "neighbours_Å": "O 2.60, Hf 2.84", "guest's_Bader_charge_e": 0.03, "cell's_moment_μB": 1.0, "guest's_Hirshfeld_moment_μB": 0.54, "highest_filled_level": {"over_the_film's_valence_edge_eV": 1.66, "share_on_the_guest": 0.52}, "lowest_empty_level": {"over_the_film's_valence_edge_eV": 2.56, "share_on_the_guest": 0.55}, "atoms_within_3.6_Å_of_the_guest_xyz": "O -0.36 1.34 2.20; Hf -2.33 -1.60 -0.31; O 0.83 -2.05 1.85; O 2.16 -0.04 -2.04; O -1.77 -1.45 1.93; O 2.27 1.70 0.95; O -2.00 2.30 -0.16; O 0.27 2.73 -1.35; O -1.27 -2.02 -2.04; Hf 1.17 1.58 -2.69; O -2.99 -0.19 -1.47; Si -0.65 -2.63 2.03; O 3.51 -0.54 0.17"}}}, "+1": {"mean_from_its_crystal_eV": {"r²SCAN": 1.67, "r²SCAN+rVV10": 1.59, "PBEsol": 1.85}, "mean_from_the_free_atom_eV": {"r²SCAN": -1.75, "r²SCAN+rVV10": -2.23, "PBEsol": -1.88, "HSE06": -1.35, "DD-PBE0": -1.49}, "r²SCAN_lowest_sites": {"cell 1": {"from_its_crystal_eV": 1.98, "charge_correction_in_that_eV": 0.1, "film's_bonds_changed": {"broken": {"Hf–O": 2, "Si–O": 1}, "made": {"Hf–O": 2}}, "neighbours_Å": "O 2.04, O 2.16, Hf 3.17", "guest's_Bader_charge_e": 0.45, "cell's_moment_μB": 0, "highest_filled_level": {"over_the_film's_valence_edge_eV": 0.42, "share_on_the_guest": 0.48}, "atoms_within_3.6_Å_of_the_guest_xyz": "O 1.96 0.21 -0.54; O -2.09 0.17 0.51; O -0.49 0.54 2.61; O -0.06 -2.61 1.09; Si -2.62 0.31 -1.05; O -1.77 1.47 -1.77; O 0.57 2.62 -1.40; O -2.25 -1.06 -1.83; Hf 2.78 0.90 1.18; Hf 0.34 -1.51 2.76; O 2.21 -0.73 2.18; Hf -0.49 2.48 2.01; Si -1.04 2.82 -1.27; O -1.27 3.01 0.31; O 1.59 2.43 1.77; O 1.09 -2.10 -2.48; Hf 2.63 -0.99 -2.05"}, "cell 2": {"from_its_crystal_eV": 1.57, "charge_correction_in_that_eV": 0.15, "film's_bonds_changed": "none", "neighbours_Å": "O 1.98, O 2.07", "guest's_Bader_charge_e": 0.5, "cell's_moment_μB": 0, "highest_filled_level": {"over_the_film's_valence_edge_eV": 0.17, "share_on_the_guest": 0.66}, "atoms_within_3.6_Å_of_the_guest_xyz": "O -0.21 1.92 -0.44; O 0.31 -2.00 0.43; O 2.69 0.26 1.07; O -2.10 -1.68 1.24; Si -0.97 -2.79 1.19; O 1.81 0.66 -2.66; Si 1.47 -2.95 -0.32; O -1.54 0.86 2.81; O 2.63 -1.91 -0.69; O -0.54 1.02 -3.13; Hf 0.81 2.59 -2.05; O 0.13 -1.53 -3.06; Hf -2.96 0.00 1.78; O -3.09 1.59 0.60; Si 3.47 -0.71 0.00; Si 0.64 -0.11 -3.51"}, "cell 3": {"from_its_crystal_eV": 1.47, "charge_correction_in_that_eV": 0.15, "film's_bonds_changed": "none", "neighbours_Å": "O 2.00, O 2.01", "guest's_Bader_charge_e": 0.53, "cell's_moment_μB": 0, "highest_filled_level": {"over_the_film's_valence_edge_eV": -0.04, "share_on_the_guest": 0.67}, "atoms_within_3.6_Å_of_the_guest_xyz": "O -1.05 -0.85 1.48; O 1.20 0.64 -1.48; Si 2.79 0.49 -1.07; O 0.49 1.93 2.32; Hf 0.04 1.77 -2.76; O 3.10 -1.04 -0.66; O -3.08 -0.54 -1.19; Hf -0.86 -2.93 1.51; Si -2.29 -0.50 2.50; O 3.15 1.49 0.15"}}}, "+2": {"mean_from_its_crystal_eV": {"r²SCAN": 3.66, "r²SCAN+rVV10": 3.58, "PBEsol": 3.79}, "mean_from_the_free_atom_eV": {"r²SCAN": 0.23, "r²SCAN+rVV10": -0.24, "PBEsol": 0.06, "HSE06": 0.45, "DD-PBE0": 0.23}, "r²SCAN_lowest_sites": {"cell 1": {"from_its_crystal_eV": 3.72, "charge_correction_in_that_eV": 0.63, "film's_bonds_changed": {"broken": {"Hf–O": 1, "Si–O": 1}, "made": {"Hf–O": 1}}, "neighbours_Å": "O 2.12, O 2.15, O 2.24, O 2.26", "guest's_Bader_charge_e": 1.04, "cell's_moment_μB": 1.0, "guest's_Hirshfeld_moment_μB": 0.57, "highest_filled_level": {"over_the_film's_valence_edge_eV": -0.33, "share_on_the_guest": 0.45}, "lowest_empty_level": {"over_the_film's_valence_edge_eV": 0.99, "share_on_the_guest": 0.56}, "atoms_within_3.6_Å_of_the_guest_xyz": "O 2.10 -0.12 -0.24; O 0.61 -1.42 1.49; O -2.19 0.08 0.45; O 0.05 0.73 -2.14; O 0.58 1.90 2.29; Si 0.16 -0.67 -3.07; O 1.08 -1.79 -2.36; O -2.17 1.86 -1.47; Si -0.52 -2.20 2.41; Hf 2.68 -1.58 1.15; Si -3.13 0.82 -0.73; Si -1.03 1.88 -2.61; O -1.79 -1.23 2.68; Si 3.30 0.76 -1.00; Si -2.93 -0.42 1.92; O -1.37 -1.16 -3.08"}, "cell 2": {"from_its_crystal_eV": 3.58, "charge_correction_in_that_eV": 0.53, "film's_bonds_changed": {"broken": {"Hf–O": 3}, "made": {"Hf–O": 2}}, "neighbours_Å": "O 2.13, O 2.19, O 2.19, O 2.34", "guest's_Bader_charge_e": 0.99, "cell's_moment_μB": 1.0, "guest's_Hirshfeld_moment_μB": 0.55, "highest_filled_level": {"over_the_film's_valence_edge_eV": 0.06, "share_on_the_guest": 0.45}, "lowest_empty_level": {"over_the_film's_valence_edge_eV": 1.34, "share_on_the_guest": 0.54}, "atoms_within_3.6_Å_of_the_guest_xyz": "O -1.84 -0.77 0.75; O -1.30 1.50 -0.94; O 1.64 0.89 -1.16; O 1.46 -1.31 1.27; O -0.29 0.08 -2.94; Si -1.53 1.11 -2.53; Hf -3.09 0.89 -0.03; Si 2.78 1.65 -0.26; O -1.41 -2.44 -1.66; O 3.06 0.75 1.07; Si 0.93 -2.80 1.75; Si 3.04 -0.80 1.46"}, "cell 3": {"from_its_crystal_eV": 3.69, "charge_correction_in_that_eV": 0.69, "film's_bonds_changed": {"broken": {"Hf–O": 1}, "made": {"Hf–O": 1}}, "neighbours_Å": "O 2.01, O 2.08, O 2.27, O 2.57", "guest's_Bader_charge_e": 0.97, "cell's_moment_μB": 1.0, "guest's_Hirshfeld_moment_μB": 0.55, "highest_filled_level": {"over_the_film's_valence_edge_eV": -0.64, "share_on_the_guest": 0.38}, "lowest_empty_level": {"over_the_film's_valence_edge_eV": 0.45, "share_on_the_guest": 0.54}, "atoms_within_3.6_Å_of_the_guest_xyz": "O -0.14 0.92 1.79; O 0.51 -0.44 -1.97; O -1.47 -1.60 0.67; O 2.47 0.48 -0.51; Si 2.16 -0.56 -1.74; Si 0.87 0.59 3.07; Si -2.79 -1.34 1.62; Hf -0.50 0.77 -3.39; O 2.52 -2.07 -1.32; O -1.82 3.04 0.49"}}}, "+3": {"mean_from_its_crystal_eV": {"r²SCAN": 5.85, "r²SCAN+rVV10": 5.72, "PBEsol": 5.64}, "mean_from_the_free_atom_eV": {"r²SCAN": 2.43, "r²SCAN+rVV10": 1.9, "PBEsol": 1.91, "HSE06": 2.58, "DD-PBE0": 2.38}, "r²SCAN_lowest_sites": {"cell 1": {"from_its_crystal_eV": 5.68, "charge_correction_in_that_eV": 1.09, "film's_bonds_changed": {"broken": {"Hf–O": 4}, "made": {"Hf–O": 5}}, "neighbours_Å": "O 1.93, O 2.02, O 2.06, O 2.12, O 2.49", "guest's_Bader_charge_e": 1.22, "cell's_moment_μB": 0, "lowest_empty_level": {"over_the_film's_valence_edge_eV": 1.14, "share_on_the_guest": 0.44}, "atoms_within_3.6_Å_of_the_guest_xyz": "O 1.14 1.41 -0.65; O -1.07 -1.35 1.05; O 0.71 0.60 1.84; O 0.04 -0.58 -2.03; O 2.20 -1.14 0.28; Si -0.94 -2.83 0.31; Hf -0.89 -0.24 2.98; Hf 1.76 2.28 1.23; Hf 1.71 0.70 -2.57; O -1.52 -2.62 -1.17; Si -0.96 -1.90 -2.49; O 0.59 -3.28 0.27; Si 2.10 -2.74 0.03; O -3.18 0.31 -1.55; O -1.59 1.82 2.62"}, "cell 2": {"from_its_crystal_eV": 5.78, "charge_correction_in_that_eV": 1.36, "film's_bonds_changed": {"broken": {"Hf–O": 3}, "made": {"Hf–O": 2}}, "neighbours_Å": "O 1.99, O 2.02, O 2.08, O 2.15", "guest's_Bader_charge_e": 1.3, "cell's_moment_μB": 0, "lowest_empty_level": {"over_the_film's_valence_edge_eV": 0.35, "share_on_the_guest": 0.44}, "atoms_within_3.6_Å_of_the_guest_xyz": "O -1.21 1.30 -0.91; O -1.73 -0.73 0.74; O 1.54 0.86 -1.09; O 1.32 -1.24 1.17; O -0.28 -0.01 -2.98; Si -1.50 0.99 -2.56; Si 2.72 1.69 -0.24; O 2.97 0.80 1.10; Hf -3.18 0.88 -0.07; O -1.46 -2.44 -1.69; Si 0.85 -2.79 1.69; Si 2.96 -0.76 1.44"}, "cell 3": {"from_its_crystal_eV": 6.11, "charge_correction_in_that_eV": 1.63, "film's_bonds_changed": {"made": {"Hf–O": 1}}, "neighbours_Å": "O 1.99, O 2.03, O 2.06, O 2.15, O 2.61", "guest's_Bader_charge_e": 1.28, "cell's_moment_μB": 0, "lowest_empty_level": {"over_the_film's_valence_edge_eV": 0.49, "share_on_the_guest": 0.44}, "atoms_within_3.6_Å_of_the_guest_xyz": "O -0.33 1.13 -1.60; O -1.51 -1.24 -0.55; O 1.14 1.64 0.49; O 0.46 -1.55 1.41; O 0.87 -1.62 -1.85; O -2.86 0.74 0.65; Si -3.03 -0.64 -0.15; Hf 0.14 3.11 -0.77; Si 2.79 1.61 0.83; O 3.14 0.07 1.19; Hf 0.30 0.18 -3.41; Hf -0.78 -2.69 -2.02; O 2.21 0.53 -2.64; Si 1.57 -2.81 1.49; O -0.92 0.36 3.46"}}}}, "run_times": ["the guest's starting places, by geometry alone, 3 runs: 5 to 6 s each on 4 vCPUs (AMD EPYC 9755).", "relaxations with a learned potential, and not DFT, 30 runs (109 atoms): 6 to 16 s each on one shared H100.", "relaxations at each charge, in r²SCAN at the searches' cutoff, in our DFT code, 3 runs (109 atoms): 133 to 158 s each on one H100.", "relaxations at each charge, in r²SCAN at the searches' cutoff, in our DFT code, 16 runs (109 atoms): 315 to 1,418 s each on 4 vCPUs (AMD EPYC 9755).", "single points in r²SCAN, then r²SCAN+rVV10, then PBEsol, with the search for lower states, in our DFT code, 18 runs (108 to 109 atoms): 146 to 351 s each on 8 vCPUs (AMD EPYC, AMD EPYC 9755).", "single points in HSE06, then DD-PBE0, with the search for lower states, in our DFT code, 3 runs (108 atoms): 18 to 23 s each on one H200.", "relaxations of the film with the guest taken out, in r²SCAN at the searches' cutoff, in our DFT code, 3 runs (108 atoms): 449 to 713 s each on 4 vCPUs (AMD EPYC 9755).", "single points in r²SCAN, with the search for lower states, in our DFT code, 2 runs (108 atoms): 109 to 225 s each on 8 vCPUs (AMD EPYC 9755).", "single points in HSE06, then DD-PBE0, with the search for lower states, in our DFT code, 5 runs (109 atoms): 418 to 1,432 s each on 16 vCPUs (AMD EPYC 9755, Intel Xeon 6975P-C).", "single points in HSE06, then DD-PBE0, with the search for lower states, in our DFT code, 10 runs (109 atoms): 17 to 39 s each on one H100.", "the free atom in r²SCAN, in our DFT code (1 atoms): 26 s on 8 vCPUs (AMD EPYC).", "the free atom in r²SCAN+rVV10, in our DFT code (1 atoms): 33 s on 8 vCPUs (AMD EPYC).", "the free atom in PBEsol, in our DFT code (1 atoms): 16 s on 8 vCPUs (AMD EPYC).", "the free atom in HSE06, in our DFT code (1 atoms): 22 s on 8 vCPUs (AMD EPYC).", "the free atom in DD-PBE0, in our DFT code (1 atoms): 29 s on 8 vCPUs (AMD EPYC 9755).", "the guest's own crystal, relaxed in r²SCAN, in our DFT code (1 atoms): 10 s on 8 vCPUs (AMD EPYC).", "the guest's own crystal, relaxed in r²SCAN+rVV10, in our DFT code (1 atoms): 11 s on 8 vCPUs (AMD EPYC).", "the guest's own crystal, relaxed in PBEsol, in our DFT code (1 atoms): 8 s on 8 vCPUs (AMD EPYC)."]}